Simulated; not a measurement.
{"material": "monolayer MoTe₂ on W(100)", "family": "contacts to monolayer semiconductors", "design": {"channel": "MoTe2", "contact": "W", "face": "(100)"}, "system": "monolayer MoTe₂ on W(100)", "channel": "MoTe₂", "contact": "W", "contact_structure": "bcc", "contact_face": "(100)", "method": "One unstrained sheet on a slab of the contact, relaxed in r²SCAN+rVV10 by our DFT code, with 0.1 eV of Gaussian smearing, from a structure that the learned potential PET-MAD had chosen and relaxed. The free sheet's HSE06 band edges, with spin–orbit shifts from r²SCAN in VASP, are placed by the electrostatic potential at the sheet's innermost atoms. The values are the cells' weighted mean.", "check_against_measurements": {"summary": "Against published spectra of 18 monolayers on clean conductors (such as those of Bruix et al.), hole barriers were 0.20 eV off (root mean square, and 0.64 at worst), and the change from one channel to another 0.13 eV off, while three monolayer transistors' electron barriers (Xing et al. and Liu et al.) were 0.16 to 0.63 eV under the calculated ones. The change from one contact to another is much less sure: in those spectra it was 0.23 eV off, no better than predicting no change (0.20), and in devices, mostly of thicker flakes that were calculated as one sheet, it was 0.34 eV off against 0.42, a gain that rests on one laboratory's series, with only 5 of 14 large calculated changes measured at half their size or more. One more measured contact gave no result, as its relaxation didn't settle. A later comparison, with one spectrum each of MoSSe, WSSe, PtTe₂, phosphorene, arsenene and PbI₂ (such as that of Sakano et al.), was worse: their hole barriers were 0.38 eV off (0.73 for phosphorene), and a change of channel 0.41 eV, against 0.73 for predicting none. Beyond those, only the dichalcogenides of Mo and W, PtSe₂, InSe and GaSe were compared. The other properties, the metallic compounds and most of the other contacts weren't.", "properties": {"electron barrier": {"bar": "missed, with an error of 0.23 eV in a change of contact in spectra, against 0.20 for predicting no change, though it met the bar in devices and, over all the spectra, for a change of channel", "least_change_taken_as_resolved": "0.45 eV"}, "hole barrier": {"bar": "missed, with an error of 0.23 eV in a change of contact in spectra, against 0.20 for predicting no change, though it met the bar in devices and, over all the spectra, for a change of channel", "least_change_taken_as_resolved": "0.45 eV"}}, "failed": {"a barrier's change between two contacts, against spectra": "an error in a change of 0.23 eV, against a bar of 0.40 and 0.20 for predicting no change, though it beat that against devices"}}, "limits": "This is an ideal, clean and static contact to an undoped sheet, unlike a metal that is evaporated straight onto one. The free sheet's edges are moved rigidly, which leaves out the contact's screening of the gap and the mixing of their states. Barriers read from transistors can be far lower. Only pure Fe, Co and Ni have spin, and no charge density wave is looked for. The sheet can shift one thin slab's work function by up to about 0.3 eV.", "caution": "Some of these results are doubtful; see the notes after them.", "definitions": "The electron barrier is the sheet's conduction edge less the Fermi level, and the hole barrier the Fermi level less its valence edge. The spacing is between the two facing planes of atoms. The work of separation parts the two without letting either relax.", "free_sheet": {"structure": "2H", "lattice_A": [3.539, 3.539], "ionisation_energy_eV": 5.079, "electron_affinity_eV": 3.703}, "values": {"electron_barrier_eV": 0.708, "hole_barrier_eV": 0.668, "work_function_of_slab_underside_eV": 4.208, "vacuum_level_change_on_adding_sheet_eV": 0.089, "rigid_work_of_separation_J_per_m2": 2.21, "spacing_between_outer_planes_A": 2.396}, "cells": [{"contact_thickness": "6 planes", "contact_strains": [0.0261, -0.0305], "area_A2": 119.3, "weight": 0.5, "values": {"electron_barrier_eV": 0.712, "hole_barrier_eV": 0.664, "work_function_of_slab_underside_eV": 4.223, "vacuum_level_change_on_adding_sheet_eV": 0.078, "rigid_work_of_separation_J_per_m2": 2.213, "spacing_between_outer_planes_A": 2.393}, "largest_force_eV_per_A": 0.034, "structure_from_learned_potential": {"cell_A": [[-1.769, 9.194, 0.0], [-12.386, -3.065, 0.0], [0.0, 0.0, 27.946]], "symbols": ["Mo", "Te", "Te", "Mo", "Te", "Te", "Mo", "Te", "Te", "Mo", "Te", "Te", "Mo", "Te", "Te", "Mo", "Te", "Te", "Mo", "Te", "Te", "Mo", "Te", "Te", "Mo", "Te", "Te", "Mo", "Te", "Te", "Mo", "Te", "Te", "W", "W", "W", "W", "W", "W", "W", "W", "W", "W", "W", "W", "W", "W", "W", "W", "W", "W", "W", "W", "W", "W", "W", "W", "W", "W", "W", "W", "W", "W", "W", "W", "W", "W", "W", "W", "W", "W", "W", "W", "W", "W", "W", "W", "W", "W", "W", "W", "W", "W", "W", "W", "W", "W", "W", "W", "W", "W", "W", "W", "W", "W", "W", "W", "W", "W", "W", "W", "W", "W", "W", "W"], "positions_A": [[-16.556, 0.911, 19.044], [-16.568, 2.964, 20.876], [-16.505, 3.023, 17.338], [-18.344, 3.922, 19.074], [-18.414, 6.14, 20.699], [-18.252, 6.08, 17.375], [-13.037, 0.997, 19.096], [-13.001, 3.043, 20.913], [-13.055, 3.055, 17.344], [-14.781, 4.085, 19.149], [-14.75, 6.14, 20.946], [-14.756, 6.083, 17.331], [-16.432, 7.198, 19.107], [-16.566, 9.191, 20.897], [-16.519, 9.105, 17.173], [-9.476, 0.929, 18.958], [-9.42, 3.028, 20.717], [-9.524, 3.095, 17.27], [-11.302, 4.096, 19.086], [-11.17, 6.191, 20.817], [-11.238, 6.175, 17.352], [-13.041, 7.209, 19.101], [-12.977, 9.248, 20.851], [-13.114, 9.147, 17.149], [-6.107, 1.1, 18.893], [-5.977, 3.023, 20.771], [-5.864, 3.094, 16.878], [-7.623, 4.116, 18.96], [-7.732, 6.066, 20.841], [-7.644, 6.183, 17.114], [-9.364, 7.22, 19.008], [-9.472, 9.23, 20.768], [-9.498, 9.151, 16.843], [-10.402, 3.771, 14.705], [-7.298, 4.567, 14.771], [-4.274, 5.404, 14.688], [-1.138, 6.13, 14.664], [-9.798, 0.685, 14.821], [-6.776, 1.533, 14.703], [-3.718, 2.384, 14.733], [-0.576, 3.064, 14.757], [-9.3, -2.328, 14.691], [-6.255, -1.53, 14.721], [-3.185, -0.69, 14.729], [-0.049, -0.014, 14.67], [-9.206, 5.733, 13.283], [-6.122, 6.528, 13.283], [-3.034, 7.29, 13.263], [-12.301, 4.973, 13.257], [-8.608, 2.675, 13.264], [-5.516, 3.467, 13.22], [-2.424, 4.218, 13.26], [-11.694, 1.902, 13.291], [-8.052, -0.394, 13.225], [-4.949, 0.391, 13.252], [-1.865, 1.159, 13.282], [-11.137, -1.149, 13.271], [-6.193, -1.532, 11.59], [-3.096, -0.766, 11.59], [-12.386, -3.065, 11.59], [-9.289, -2.298, 11.59], [-7.372, 4.597, 11.59], [-4.276, 5.363, 11.59], [-13.565, 3.065, 11.59], [-10.469, 3.831, 11.59], [-6.783, 1.532, 11.59], [-3.686, 2.298, 11.59], [-12.976, 0.0, 11.59], [-9.879, 0.766, 11.59], [-4.94, 0.383, 10.077], [-1.843, 1.149, 10.077], [-11.132, -1.149, 10.077], [-8.036, -0.383, 10.077], [-6.119, 6.512, 10.077], [-3.023, 7.279, 10.077], [-12.312, 4.98, 10.077], [-9.216, 5.746, 10.077], [-5.529, 3.448, 10.077], [-2.433, 4.214, 10.077], [-11.722, 1.915, 10.077], [-8.626, 2.682, 10.077], [-3.686, 2.298, 8.395], [-0.59, 3.065, 8.395], [-9.879, 0.766, 8.395], [-6.783, 1.532, 8.395], [-3.096, -0.766, 8.395], [0.0, 0.0, 8.395], [-9.289, -2.298, 8.395], [-6.193, -1.532, 8.395], [-4.276, 5.363, 8.395], [-1.18, 6.129, 8.395], [-10.469, 3.831, 8.395], [-7.372, 4.597, 8.395], [-2.433, 4.214, 7.0], [-11.722, 1.915, 7.0], [-8.626, 2.682, 7.0], [-5.529, 3.448, 7.0], [-1.843, 1.149, 7.0], [-11.132, -1.149, 7.0], [-8.036, -0.383, 7.0], [-4.94, 0.383, 7.0], [-3.023, 7.279, 7.0], [-12.312, 4.98, 7.0], [-9.216, 5.746, 7.0], [-6.119, 6.512, 7.0]]}, "structure_after_dft": {"cell_A": [[-1.769, 9.194, 0.0], [-12.386, -3.065, 0.0], [0.0, 0.0, 27.946]], "symbols": ["Mo", "Te", "Te", "Mo", "Te", "Te", "Mo", "Te", "Te", "Mo", "Te", "Te", "Mo", "Te", "Te", "Mo", "Te", "Te", "Mo", "Te", "Te", "Mo", "Te", "Te", "Mo", "Te", "Te", "Mo", "Te", "Te", "Mo", "Te", "Te", "W", "W", "W", "W", "W", "W", "W", "W", "W", "W", "W", "W", "W", "W", "W", "W", "W", "W", "W", "W", "W", "W", "W", "W", "W", "W", "W", "W", "W", "W", "W", "W", "W", "W", "W", "W", "W", "W", "W", "W", "W", "W", "W", "W", "W", "W", "W", "W", "W", "W", "W", "W", "W", "W", "W", "W", "W", "W", "W", "W", "W", "W", "W", "W", "W", "W", "W", "W", "W", "W", "W", "W"], "positions_A": [[-16.671, 0.883, 19.036], [-16.647, 2.909, 20.88], [-16.601, 2.967, 17.287], [-18.365, 3.891, 19.055], [-18.537, 6.071, 20.68], [-18.368, 5.98, 17.254], [-13.147, 0.946, 19.012], [-13.04, 2.961, 20.821], [-13.175, 2.994, 17.271], [-14.877, 3.993, 19.109], [-14.838, 6.036, 20.904], [-14.88, 6.001, 17.277], [-16.565, 7.06, 19.086], [-16.649, 9.102, 20.841], [-16.663, 9.011, 17.225], [-9.449, 0.945, 18.928], [-9.536, 2.926, 20.735], [-9.535, 2.919, 17.034], [-11.291, 3.923, 18.954], [-11.242, 6.03, 20.726], [-11.314, 6.059, 17.264], [-13.107, 7.04, 19.044], [-13.04, 9.143, 20.723], [-13.161, 9.065, 17.173], [-6.239, 1.008, 18.851], [-6.071, 2.905, 20.739], [-5.853, 3.022, 16.784], [-7.795, 3.836, 18.921], [-7.833, 5.948, 20.711], [-7.711, 6.078, 17.172], [-9.503, 7.194, 18.952], [-9.553, 9.148, 20.771], [-9.604, 8.837, 16.59], [-10.486, 3.842, 14.675], [-7.276, 4.554, 14.805], [-4.273, 5.367, 14.68], [-1.142, 6.149, 14.631], [-9.802, 0.751, 14.904], [-6.822, 1.487, 14.72], [-3.622, 2.384, 14.749], [-0.61, 3.011, 14.762], [-9.246, -2.281, 14.7], [-6.204, -1.599, 14.719], [-3.196, -0.673, 14.722], [-0.056, -0.036, 14.667], [-9.216, 5.738, 13.26], [-6.107, 6.496, 13.258], [-3.04, 7.288, 13.253], [-12.324, 4.988, 13.237], [-8.614, 2.686, 13.269], [-5.512, 3.454, 13.243], [-2.418, 4.225, 13.251], [-11.702, 1.918, 13.274], [-8.05, -0.382, 13.236], [-4.954, 0.388, 13.244], [-1.847, 1.149, 13.254], [-11.135, -1.144, 13.282], [-6.193, -1.532, 11.627], [-3.096, -0.766, 11.627], [-12.386, -3.065, 11.627], [-9.289, -2.298, 11.627], [-7.372, 4.597, 11.627], [-4.276, 5.363, 11.627], [-13.565, 3.065, 11.627], [-10.469, 3.831, 11.627], [-6.783, 1.532, 11.627], [-3.686, 2.298, 11.627], [-12.976, 0.0, 11.627], [-9.879, 0.766, 11.627], [-4.94, 0.383, 10.092], [-1.843, 1.149, 10.092], [-11.132, -1.149, 10.092], [-8.036, -0.383, 10.092], [-6.119, 6.512, 10.092], [-3.023, 7.279, 10.092], [-12.312, 4.98, 10.092], [-9.216, 5.746, 10.092], [-5.529, 3.448, 10.092], [-2.433, 4.214, 10.092], [-11.722, 1.915, 10.092], [-8.626, 2.682, 10.092], [-3.686, 2.298, 8.454], [-0.59, 3.065, 8.454], [-9.879, 0.766, 8.454], [-6.783, 1.532, 8.454], [-3.096, -0.766, 8.454], [0.0, 0.0, 8.454], [-9.289, -2.298, 8.454], [-6.193, -1.532, 8.454], [-4.276, 5.363, 8.454], [-1.18, 6.129, 8.454], [-10.469, 3.831, 8.454], [-7.372, 4.597, 8.454], [-2.433, 4.214, 7.05], [-11.722, 1.915, 7.05], [-8.626, 2.682, 7.05], [-5.529, 3.448, 7.05], [-1.843, 1.149, 7.05], [-11.132, -1.149, 7.05], [-8.036, -0.383, 7.05], [-4.94, 0.383, 7.05], [-3.023, 7.279, 7.05], [-12.312, 4.98, 7.05], [-9.216, 5.746, 7.05], [-6.119, 6.512, 7.05]]}}, {"contact_thickness": "7 planes", "contact_strains": [0.0261, -0.0305], "area_A2": 119.3, "weight": 0.5, "values": {"electron_barrier_eV": 0.703, "hole_barrier_eV": 0.673, "work_function_of_slab_underside_eV": 4.193, "vacuum_level_change_on_adding_sheet_eV": 0.099, "rigid_work_of_separation_J_per_m2": 2.206, "spacing_between_outer_planes_A": 2.398}, "largest_force_eV_per_A": 0.034, "structure_from_learned_potential": {"cell_A": [[-1.769, 9.194, 0.0], [-12.386, -3.065, 0.0], [0.0, 0.0, 29.533]], "symbols": ["Mo", "Te", "Te", "Mo", "Te", "Te", "Mo", "Te", "Te", "Mo", "Te", "Te", "Mo", "Te", "Te", "Mo", "Te", "Te", "Mo", "Te", "Te", "Mo", "Te", "Te", "Mo", "Te", "Te", "Mo", "Te", "Te", "Mo", "Te", "Te", "W", "W", "W", "W", "W", "W", "W", "W", "W", "W", "W", "W", "W", "W", "W", "W", "W", "W", "W", "W", "W", "W", "W", "W", "W", "W", "W", "W", "W", "W", "W", "W", "W", "W", "W", "W", "W", "W", "W", "W", "W", "W", "W", "W", "W", "W", "W", "W", "W", "W", "W", "W", "W", "W", "W", "W", "W", "W", "W", "W", "W", "W", "W", "W", "W", "W", "W", "W", "W", "W", "W", "W", "W", "W", "W", "W", "W", "W", "W", "W", "W", "W", "W", "W"], "positions_A": [[-24.26, 6.417, 20.541], [-24.381, 8.359, 22.428], [-24.291, 8.484, 18.699], [-26.015, 9.51, 20.595], [-26.119, 11.527, 22.347], [-26.145, 11.445, 18.429], [-20.818, 6.277, 20.632], [-20.829, 8.328, 22.467], [-20.766, 8.388, 18.926], [-22.607, 9.282, 20.663], [-22.68, 11.504, 22.286], [-22.518, 11.442, 18.962], [-24.522, 12.599, 20.476], [-24.394, 14.516, 22.358], [-24.263, 14.59, 18.438], [-17.294, 6.359, 20.684], [-17.258, 8.404, 22.501], [-17.317, 8.416, 18.93], [-19.042, 9.445, 20.739], [-19.013, 11.501, 22.533], [-19.021, 11.442, 18.921], [-20.699, 12.558, 20.695], [-20.827, 14.554, 22.482], [-20.782, 14.466, 18.763], [-13.741, 6.282, 20.538], [-13.679, 8.388, 22.292], [-13.782, 8.456, 18.854], [-15.566, 9.462, 20.67], [-15.433, 11.55, 22.406], [-15.502, 11.536, 18.934], [-17.301, 12.568, 20.688], [-17.236, 14.607, 22.436], [-17.381, 14.501, 18.73], [-10.53, 3.832, 16.314], [-7.461, 4.676, 16.322], [-4.324, 5.347, 16.264], [-1.188, 6.113, 16.285], [-9.801, 0.731, 16.372], [-6.786, 1.562, 16.287], [-3.643, 2.299, 16.258], [-0.524, 3.005, 16.298], [-9.288, -2.298, 16.294], [-6.228, -1.441, 16.332], [-3.084, -0.768, 16.351], [0.094, -0.084, 16.426], [-9.223, 5.754, 14.83], [-6.138, 6.522, 14.859], [-3.026, 7.281, 14.846], [-12.326, 4.971, 14.8], [-8.627, 2.696, 14.859], [-5.539, 3.458, 14.841], [-2.422, 4.208, 14.834], [-11.714, 1.904, 14.86], [-8.024, -0.364, 14.794], [-4.931, 0.388, 14.836], [-1.815, 1.137, 14.869], [-11.117, -1.154, 14.84], [-6.193, -1.532, 13.204], [-3.096, -0.766, 13.204], [-12.386, -3.065, 13.204], [-9.289, -2.298, 13.204], [-7.372, 4.597, 13.204], [-4.276, 5.363, 13.204], [-13.565, 3.065, 13.204], [-10.469, 3.831, 13.204], [-6.783, 1.532, 13.204], [-3.686, 2.298, 13.204], [-12.976, 0.0, 13.204], [-9.879, 0.766, 13.204], [-4.94, 0.383, 11.63], [-1.843, 1.149, 11.63], [-11.132, -1.149, 11.63], [-8.036, -0.383, 11.63], [-6.119, 6.512, 11.63], [-3.023, 7.279, 11.63], [-12.312, 4.98, 11.63], [-9.216, 5.746, 11.63], [-5.529, 3.448, 11.63], [-2.433, 4.214, 11.63], [-11.722, 1.915, 11.63], [-8.626, 2.682, 11.63], [-3.686, 2.298, 10.062], [-0.59, 3.065, 10.062], [-9.879, 0.766, 10.062], [-6.783, 1.532, 10.062], [-3.096, -0.766, 10.062], [0.0, 0.0, 10.062], [-9.289, -2.298, 10.062], [-6.193, -1.532, 10.062], [-4.276, 5.363, 10.062], [-1.18, 6.129, 10.062], [-10.469, 3.831, 10.062], [-7.372, 4.597, 10.062], [-2.433, 4.214, 8.412], [-11.722, 1.915, 8.412], [-8.626, 2.682, 8.412], [-5.529, 3.448, 8.412], [-1.843, 1.149, 8.412], [-11.132, -1.149, 8.412], [-8.036, -0.383, 8.412], [-4.94, 0.383, 8.412], [-3.023, 7.279, 8.412], [-12.312, 4.98, 8.412], [-9.216, 5.746, 8.412], [-6.119, 6.512, 8.412], [-13.565, 3.065, 7.0], [-10.469, 3.831, 7.0], [-7.372, 4.597, 7.0], [-4.276, 5.363, 7.0], [-12.976, 0.0, 7.0], [-9.879, 0.766, 7.0], [-6.783, 1.532, 7.0], [-3.686, 2.298, 7.0], [-12.386, -3.065, 7.0], [-9.289, -2.298, 7.0], [-6.193, -1.532, 7.0], [-3.096, -0.766, 7.0]]}, "structure_after_dft": {"cell_A": [[-1.769, 9.194, 0.0], [-12.386, -3.065, 0.0], [0.0, 0.0, 29.533]], "symbols": ["Mo", "Te", "Te", "Mo", "Te", "Te", "Mo", "Te", "Te", "Mo", "Te", "Te", "Mo", "Te", "Te", "Mo", "Te", "Te", "Mo", "Te", "Te", "Mo", "Te", "Te", "Mo", "Te", "Te", "Mo", "Te", "Te", "Mo", "Te", "Te", "W", "W", "W", "W", "W", "W", "W", "W", "W", "W", "W", "W", "W", "W", "W", "W", "W", "W", "W", "W", "W", "W", "W", "W", "W", "W", "W", "W", "W", "W", "W", "W", "W", "W", "W", "W", "W", "W", "W", "W", "W", "W", "W", "W", "W", "W", "W", "W", "W", "W", "W", "W", "W", "W", "W", "W", "W", "W", "W", "W", "W", "W", "W", "W", "W", "W", "W", "W", "W", "W", "W", "W", "W", "W", "W", "W", "W", "W", "W", "W", "W", "W", "W", "W"], "positions_A": [[-24.446, 6.119, 20.516], [-24.488, 8.214, 22.316], [-24.362, 8.341, 18.75], [-26.14, 9.43, 20.538], [-26.221, 11.414, 22.327], [-26.256, 11.137, 18.201], [-20.952, 6.209, 20.628], [-20.921, 8.242, 22.464], [-20.878, 8.292, 18.885], [-22.652, 9.228, 20.647], [-22.8, 11.397, 22.289], [-22.632, 11.309, 18.845], [-24.621, 12.468, 20.447], [-24.501, 14.365, 22.339], [-24.296, 14.457, 18.399], [-17.413, 6.276, 20.605], [-17.312, 8.294, 22.414], [-17.444, 8.322, 18.867], [-19.143, 9.321, 20.698], [-19.108, 11.372, 22.488], [-19.159, 11.331, 18.873], [-20.847, 12.396, 20.681], [-20.925, 14.439, 22.432], [-20.939, 14.345, 18.817], [-13.768, 6.281, 20.508], [-13.809, 8.261, 22.32], [-13.807, 8.271, 18.628], [-15.567, 9.262, 20.543], [-15.52, 11.371, 22.308], [-15.583, 11.398, 18.851], [-17.386, 12.393, 20.625], [-17.321, 14.475, 22.325], [-17.447, 14.404, 18.747], [-10.476, 3.791, 16.301], [-7.496, 4.66, 16.311], [-4.317, 5.332, 16.268], [-1.132, 6.151, 16.289], [-9.784, 0.706, 16.384], [-6.789, 1.541, 16.27], [-3.637, 2.32, 16.23], [-0.6, 3.097, 16.275], [-9.344, -2.345, 16.303], [-6.128, -1.457, 16.328], [-3.155, -0.822, 16.353], [0.085, -0.021, 16.487], [-9.233, 5.753, 14.815], [-6.123, 6.511, 14.829], [-3.025, 7.281, 14.86], [-12.329, 4.976, 14.804], [-8.618, 2.671, 14.822], [-5.543, 3.459, 14.829], [-2.445, 4.22, 14.812], [-11.718, 1.905, 14.83], [-8.017, -0.374, 14.814], [-4.929, 0.395, 14.824], [-1.823, 1.146, 14.851], [-11.125, -1.148, 14.839], [-6.193, -1.532, 13.223], [-3.096, -0.766, 13.223], [-12.386, -3.065, 13.223], [-9.289, -2.298, 13.223], [-7.372, 4.597, 13.223], [-4.276, 5.363, 13.223], [-13.565, 3.065, 13.223], [-10.469, 3.831, 13.223], [-6.783, 1.532, 13.223], [-3.686, 2.298, 13.223], [-12.976, 0.0, 13.223], [-9.879, 0.766, 13.223], [-4.94, 0.383, 11.651], [-1.843, 1.149, 11.651], [-11.132, -1.149, 11.651], [-8.036, -0.383, 11.651], [-6.119, 6.512, 11.651], [-3.023, 7.279, 11.651], [-12.312, 4.98, 11.651], [-9.216, 5.746, 11.651], [-5.529, 3.448, 11.651], [-2.433, 4.214, 11.651], [-11.722, 1.915, 11.651], [-8.626, 2.682, 11.651], [-3.686, 2.298, 10.078], [-0.59, 3.065, 10.078], [-9.879, 0.766, 10.078], [-6.783, 1.532, 10.078], [-3.096, -0.766, 10.078], [0.0, 0.0, 10.078], [-9.289, -2.298, 10.078], [-6.193, -1.532, 10.078], [-4.276, 5.363, 10.078], [-1.18, 6.129, 10.078], [-10.469, 3.831, 10.078], [-7.372, 4.597, 10.078], [-2.433, 4.214, 8.458], [-11.722, 1.915, 8.458], [-8.626, 2.682, 8.458], [-5.529, 3.448, 8.458], [-1.843, 1.149, 8.458], [-11.132, -1.149, 8.458], [-8.036, -0.383, 8.458], [-4.94, 0.383, 8.458], [-3.023, 7.279, 8.458], [-12.312, 4.98, 8.458], [-9.216, 5.746, 8.458], [-6.119, 6.512, 8.458], [-13.565, 3.065, 7.044], [-10.469, 3.831, 7.044], [-7.372, 4.597, 7.044], [-4.276, 5.363, 7.044], [-12.976, 0.0, 7.044], [-9.879, 0.766, 7.044], [-6.783, 1.532, 7.044], [-3.686, 2.298, 7.044], [-12.386, -3.065, 7.044], [-9.289, -2.298, 7.044], [-6.193, -1.532, 7.044], [-3.096, -0.766, 7.044]]}}], "notes_on_the_results": {"notes": ["in the first cell, the atoms of the sheet's lowest plane differ in height by 0.7 Å, so the barriers are means over unlike places", "in the second cell, the atoms of the sheet's lowest plane differ in height by 0.7 Å, so the barriers are means over unlike places", "a bond in the sheet has changed by over 10%, so the barriers only say where the free sheet's edges would lie"]}, "run_times": ["starting structure from the learned potential PET-MAD, 2 runs (105 to 117 atoms): 102 to 111 s each on 16 vCPUs (AMD EPYC).", "r²SCAN+rVV10 relaxation in our DFT code, 2 runs (105 to 117 atoms): 1,151 to 2,097 s each on 60 vCPUs (AMD EPYC).", "r²SCAN+rVV10 single point in our DFT code, 2 runs (105 to 117 atoms): 133 to 298 s each on 60 vCPUs (AMD EPYC).", "r²SCAN+rVV10 single points on the whole and its two parts in our DFT code, 2 runs (105 to 117 atoms): 195 to 235 s each on 60 vCPUs (AMD EPYC)."]}